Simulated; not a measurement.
{"material": "amorphous Ta₈₅Si₁₅ oxide", "family": "optical oxide films and glasses", "design": {"base": "Ta", "second": "Si", "second_percent": 15, "third": null, "third_percent": 0, "fourth": null, "fourth_percent": 0}, "nominal_atomic_percent": {"O": 70.8, "Si": 4.38, "Ta": 24.82}, "method": "One cell of this glass, which learned potentials quenched from the melt and DFT then relaxed. One cell's values scatter about the glass's. Springs kept the hot anions from pairing. So fast a quench leaves more disorder than a real glass has, and the composition may really crystallise or unmix. VASP then calculated the cells in r²SCAN+rVV10 at one k-point, without spin. A cell counts as relaxed if no force is over 0.15 eV/Å. A learned potential proposes how the ions follow a strain or a field, and directions in which it slides are pinned. That can leave one cell's modulus a fifth too high. The moduli are Voigt's averages, an upper bound. Neighbours are counted within 1.32 times the cation's usual distance to its three nearest anions, and their means are over the cations. The mean bond length averages each kind of bond's median. The formation energy is from the elements' crystals and molecules, whose runs had their own cutoff and k-meshes, with no correction. The electrons' responses are plain r²SCAN's. The spectrum is of independent electrons on a finer mesh, with the empty bands raised by HSE06's shift. Tauc's line is fitted where α is 30,000 to 200,000 per cm, and no gap is given where it ends well below the cells' lowest transitions. The index is at 633 nm, from ε∞ in a finite field, with that spectrum's dispersion.", "check_against_measurements": {"summary": "Against measurements on dense films and bulk glasses of oxides and oxynitrides, this method's mean error, and its root-mean-square error in a change, were: density 1% low and 5% (45 cases); Young's modulus 18% low and 21% (29 cases); index 1% high and 3% (34 cases); dielectric constant κ 3% low and 37% (76 cases); Tauc gap 13% low and 23% (31 cases, and 1 with no value). Over amorphous materials of all sorts, they were 1% high and 2% for 50 bond lengths, and 1% high and 13% for 53 coordination numbers. No formation energy or thermal conductivity was compared.", "properties": {"density": {"bar": "met", "least_change_taken_as_resolved": "12%"}, "Young's modulus": {"bar": "missed, with an error in a change of 21% (23% among films), against a bar of 11% and 64% for predicting no change", "least_change_taken_as_resolved": "26%"}, "refractive index": {"bar": "missed, with an error in a change of 4.1% among films, against a bar of 3.5% and 19% for predicting no change", "least_change_taken_as_resolved": "7%"}, "dielectric constant κ": {"bar": "missed, with an error in a change of 37% (45% among films), against a bar of 15% and 90% for predicting no change", "least_change_taken_as_resolved": "57%"}, "Tauc gap": {"bar": "missed, with an error in a change of 23%, against a bar of 9% and 39% for predicting no change", "least_change_taken_as_resolved": "26%"}, "mean bond length": {"bar": "missed, with an error in a change of 2.7% among films, against a bar of 2% and 22% for predicting no change", "least_change_taken_as_resolved": "4%"}, "mean coordination number": {"bar": "missed, with an error in a change of 13% (15% among films), against a bar of 10% and 69% for predicting no change", "least_change_taken_as_resolved": "17%"}}}, "atoms_in_the_cell": {"O": 70, "Si": 5, "Ta": 24}, "density_g_per_cm3": 6.637, "youngs_modulus_gpa": 101.061, "mean_coordination": 5.414, "mean_bond_length_angstrom": 1.916, "formation_energy_ev_per_atom": -3.014, "bulk_modulus_gpa": 69.63, "shear_modulus_gpa": 40.164, "failures": [], "structure_from_the_learned_potential": {"cubic_cell_side_angstrom": 11.285, "positions_angstrom": {"O": [[8.476, 8.703, 1.178], [8.229, 6.243, 2.59], [6.189, 6.757, 4.358], [1.075, 0.057, 10.5], [5.139, 3.12, 5.06], [2.341, 3.237, 1.988], [10.99, 10.032, 1.779], [4.069, 5.65, 5.358], [6.256, 5.729, 8.025], [8.589, 10.951, 7.089], [6.268, 8.119, 2.071], [0.177, 1.757, 5.928], [6.259, 9.346, 5.655], [5.786, 2.745, 1.054], [3.596, 7.96, 6.838], [0.365, 8.645, 10.821], [8.15, 8.416, 4.034], [10.695, 4.666, 7.358], [1.632, 8.682, 4.926], [8.237, 6.649, 6.524], [7.891, 1.327, 1.385], [0.075, 2.52, 9.818], [5.381, 4.807, 10.145], [4.773, 2.811, 8.562], [0.04, 0.416, 8.234], [5.171, 6.52, 0.68], [4.953, 8.802, 10.825], [0.017, 5.353, 9.785], [9.407, 3.653, 10.991], [5.855, 11.094, 0.486], [7.17, 8.579, 8.063], [4.142, 1.325, 2.487], [8.969, 11.043, 3.17], [1.987, 1.728, 3.989], [2.212, 6.166, 3.453], [7.054, 3.158, 7.103], [4.151, 8.313, 4.033], [8.762, 3.418, 2.366], [0.752, 3.978, 4.892], [0.513, 6.355, 1.074], [10.628, 7.408, 6.099], [8.694, 1.765, 5.251], [2.982, 5.652, 0.584], [6.96, 4.906, 0.848], [6.858, 1.767, 3.603], [8.415, 4.859, 8.906], [7.235, 7.154, 10.349], [10.548, 7.718, 2.957], [3.007, 7.482, 9.509], [6.34, 11.004, 8.864], [9.371, 6.402, 0.479], [7.179, 2.8, 10.082], [6.096, 0.593, 6.306], [4.738, 4.715, 2.609], [2.613, 8.838, 0.923], [1.915, 0.379, 1.662], [4.014, 0.833, 10.276], [7.292, 4.603, 4.701], [5.926, 10.587, 3.142], [0.008, 4.478, 2.48], [10.76, 10.428, 5.932], [10.739, 1.974, 3.47], [1.426, 8.91, 7.887], [9.885, 5.606, 4.381], [3.527, 3.263, 10.872], [9.599, 7.371, 9.148], [1.627, 6.257, 6.188], [3.809, 9.842, 8.728], [9.554, 2.364, 7.978], [2.283, 1.854, 8.819]], "Si": [[2.552, 1.655, 2.466], [0.62, 2.396, 4.527], [2.991, 8.546, 8.228], [0.89, 1.213, 9.361], [3.65, 2.274, 9.595]], "Ta": [[10.161, 5.994, 2.296], [6.704, 2.145, 5.588], [0.402, 8.902, 6.275], [7.844, 3.174, 0.63], [10.095, 0.93, 6.893], [11.273, 5.462, 5.847], [9.362, 9.248, 2.648], [8.07, 6.403, 4.722], [5.38, 4.854, 4.319], [3.659, 7.552, 0.003], [6.919, 10.23, 7.175], [3.009, 7.231, 5.146], [1.764, 5.093, 2.035], [1.148, 10.14, 0.661], [8.88, 1.69, 3.247], [10.756, 6.985, 10.544], [10.129, 3.865, 9.185], [6.403, 3.89, 8.754], [7.741, 6.79, 8.487], [5.91, 0.9, 2.014], [5.044, 10.595, 10.089], [4.774, 4.42, 0.548], [5.967, 8.82, 3.809], [7.215, 6.919, 0.917]]}}, "structure_relaxed_by_dft": {"cubic_cell_side_angstrom": 11.192, "positions_angstrom": {"O": [[8.482, 8.626, 1.183], [8.053, 6.139, 2.62], [6.198, 6.757, 4.419], [0.993, 0.04, 10.455], [5.056, 3.139, 5.025], [2.489, 3.215, 1.999], [11.051, 9.821, 1.948], [3.971, 5.692, 5.358], [6.118, 5.712, 7.967], [8.512, 10.846, 7.041], [6.217, 8.113, 2.053], [0.26, 1.701, 5.92], [6.098, 9.274, 5.664], [5.736, 2.69, 1.015], [3.511, 8.029, 6.759], [0.392, 8.52, 10.821], [8.092, 8.391, 4.058], [10.558, 4.65, 7.243], [1.555, 8.712, 4.797], [8.114, 6.578, 6.538], [7.939, 1.354, 1.344], [0.094, 2.515, 9.705], [5.327, 4.76, 10.082], [4.737, 2.742, 8.498], [11.182, 0.354, 8.175], [5.122, 6.463, 0.699], [4.962, 8.681, 10.638], [0.008, 5.346, 9.632], [9.386, 3.655, 10.892], [5.896, 10.954, 0.467], [7.06, 8.58, 8.038], [4.195, 1.225, 2.499], [8.996, 10.968, 3.123], [2.097, 1.68, 4.011], [2.154, 6.199, 3.443], [7.06, 3.154, 7.056], [4.102, 8.311, 3.941], [8.855, 3.532, 2.267], [0.931, 3.934, 4.929], [0.403, 6.086, 1.037], [10.293, 7.288, 5.641], [8.713, 1.774, 5.175], [2.936, 5.63, 0.569], [6.878, 4.847, 0.834], [6.908, 1.889, 3.493], [8.308, 4.848, 8.846], [7.138, 7.123, 10.295], [10.312, 7.376, 2.889], [2.916, 7.404, 9.39], [6.153, 11.05, 8.736], [9.199, 6.27, 0.466], [7.154, 2.759, 9.971], [6.121, 0.664, 6.13], [4.714, 4.747, 2.611], [2.7, 8.82, 0.92], [1.937, 0.406, 1.661], [3.94, 0.84, 10.338], [7.215, 4.568, 4.731], [6.041, 10.545, 3.174], [0.125, 4.293, 2.563], [10.624, 10.27, 5.834], [10.774, 1.971, 3.453], [1.253, 8.788, 7.789], [9.729, 5.245, 4.328], [3.426, 3.277, 10.755], [9.484, 7.363, 9.075], [1.438, 6.476, 6.158], [3.591, 9.831, 8.737], [9.46, 2.346, 7.888], [2.269, 1.747, 8.726]], "Si": [[2.633, 1.632, 2.479], [0.74, 2.356, 4.543], [2.833, 8.519, 8.157], [0.858, 1.162, 9.28], [3.596, 2.231, 9.531]], "Ta": [[9.943, 5.589, 2.229], [6.697, 2.265, 5.471], [0.285, 8.694, 6.13], [7.793, 3.164, 0.567], [10.003, 0.901, 6.808], [11.162, 5.386, 5.719], [9.375, 9.088, 2.668], [8.129, 6.417, 4.719], [5.329, 4.901, 4.34], [3.636, 7.476, 11.148], [6.799, 10.225, 7.116], [2.949, 7.282, 5.065], [1.777, 5.046, 2.048], [1.199, 10.048, 0.711], [8.925, 1.688, 3.188], [10.622, 6.914, 10.479], [10.033, 3.838, 9.065], [6.329, 3.879, 8.666], [7.615, 6.786, 8.45], [5.957, 0.87, 1.987], [4.953, 10.512, 10.015], [4.708, 4.362, 0.574], [5.943, 8.763, 3.816], [7.137, 6.86, 0.95]]}}, "run_times": ["melt and quench on the learned potential PET-MAD-S 1.6 (with VASP's single points, to correct its pressure), 4 runs (96 to 103 atoms): 3,853 to 10,760 s each on 4 vCPUs (AMD EPYC, Intel Xeon).", "r²SCAN+rVV10 relaxation in VASP, 6 runs (96 to 103 atoms): 475 to 3,033 s each on 16 vCPUs (AMD EPYC, Intel Xeon).", "r²SCAN response to a field in VASP, 4 runs (96 to 103 atoms): 1,124 to 2,516 s each on 16 vCPUs (AMD EPYC).", "r²SCAN+rVV10 force constants in VASP, 4 runs (96 to 103 atoms): 420 to 982 s each on 16 vCPUs (AMD EPYC, Intel Xeon).", "r²SCAN+rVV10 elastic constants in VASP, 6 runs (96 to 103 atoms): 878 to 1,372 s each on 16 vCPUs (AMD EPYC, Intel Xeon).", "HSE06 levels in VASP, 4 runs (96 to 103 atoms): 167 to 208 s each on 16 vCPUs (AMD EPYC, Intel Xeon).", "r²SCAN optical spectrum in VASP, 4 runs (96 to 103 atoms): 701 to 1,066 s each on 16 vCPUs (AMD EPYC).", "melt and quench on the learned potential PET-MAD-S 1.6, 2 runs (99 atoms): 7,915 to 9,658 s each on 4 vCPUs (AMD EPYC)."]}